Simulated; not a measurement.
{"material": "Pd₂₀Sb₇ with Ag on 8 of 20 Pd sites and Sn on 3 of 7 Sb sites", "family": "alloyed compounds of solder joints and wire bonds", "design": {"compound": "Pd20Sb7", "pad_additive": "Ag", "pad_percent": 40, "solder_additive": "Sn", "solder_percent": 50}, "formula": "Pd12Ag8Sb4Sn3", "started_from": "a measured structure of the plain compound (Wopersnow and Schubert, Journal of the Less Common Metals, 1977; Crystallography Open Database 9012386)", "space_group_of_that_start": "R-3", "method": "r²SCAN, at 0 K, with the cell and atoms relaxed and without spin–orbit coupling", "check_against_measurements": {"summary": "For plain compounds the change of volume passed its check against diffraction, where differences between two missed by 1.6 percentage points (root mean square, 106 crystals), or 2.1 for those of Fe and Co (19). So did an additive's effect on it in alloys without Fe or Co, missing by 0.8 in 10 series. The heat was compared with calorimetry on 52 crystals, and on 11 additions, whose effects it missed by 3.7 kJ for each mole of atoms, against a bar of 2.5, and the energy above rivals is unchecked.", "properties": {"change of volume": {"bar": "missed, with an error in an additive's effect of 1.01 percentage points in alloys with Fe or Co, the only ones that missed, against a bar of 1 and 1.7 for predicting no change", "least_change_taken_as_resolved": "2.2 percentage points"}, "heat of reaction": {"bar": "missed, with an error in a change of 11 kJ for each mole of atoms, against a bar of 8 and 27 for predicting no change", "least_change_taken_as_resolved": "11.1 kJ/mol of atoms"}}}, "warnings": "The compound is in the lowest of the ordered structures that were tried, which isn't always the one that is known, and it may form only when hot or under pressure. Most measured compounds of Cu, Ni, Fe and Co give out more heat than is calculated, so a positive heat needn't mean that one doesn't form. The rivals are the elements and a list of binary compounds, calculated in the same way, with no solid solutions or ternary compounds. Phonons aren't tested.", "volume_change_on_forming_from_the_solid_elements_percent": -10.26, "heat_of_formation_kJ_per_mole_of_atoms": -30.77, "energy_above_its_rivals_kJ_per_mole_of_atoms": 3.82, "rivals_lowest_mixture_by_shares_of_the_atoms": {"Ag": 0.296, "Pd2Sb": 0.222, "Pd2Sn": 0.333, "PdSb": 0.148}, "largest_move_of_an_atom_on_relaxing_angstrom": 0.51, "largest_strain_of_the_cells_shape_percent": 1.1, "passes_the_test_of_stability": true, "test_of_stability": "On relaxing, no atom moves by over 0.6 Å and the cell's shape strains by at most 12%. The crystal also lies at most 5 kJ for each mole of atoms above its rivals, or, if the compound without additives already lies above its own rivals, at most 5 kJ more than that.", "volume_cubic_angstrom_per_atom": 17.498, "density_g_per_cm3": 10.485, "structure_before_relaxing": {"cell_angstrom": [[7.9209, 0.0, 0.0], [-1.2606, 7.8199, 0.0], [-1.2606, -1.4801, 7.6786]], "symbols": ["Ag", "Pd", "Ag", "Pd", "Pd", "Pd", "Pd", "Pd", "Ag", "Ag", "Ag", "Ag", "Ag", "Ag", "Pd", "Pd", "Pd", "Pd", "Pd", "Pd", "Sb", "Sn", "Sb", "Sn", "Sb", "Sn", "Sb"], "fractional_positions": [[0.3774, 0.3774, 0.3774], [0.6226, 0.6226, 0.6226], [0.4769, 0.6614, 0.206], [0.5231, 0.3386, 0.794], [0.206, 0.4769, 0.6614], [0.794, 0.5231, 0.3386], [0.6614, 0.206, 0.4769], [0.3386, 0.794, 0.5231], [0.2242, 0.3386, 0.0015], [0.7758, 0.6614, 0.9985], [0.0015, 0.2242, 0.3386], [0.9985, 0.7758, 0.6614], [0.3386, 0.0015, 0.2242], [0.6614, 0.9985, 0.7758], [0.988, 0.1438, 0.6873], [0.012, 0.8562, 0.3127], [0.6873, 0.988, 0.1438], [0.3127, 0.012, 0.8562], [0.1438, 0.6873, 0.988], [0.8562, 0.3127, 0.012], [-0.0, 0.0, 0.0], [0.7235, 0.8766, 0.4543], [0.2765, 0.1234, 0.5457], [0.4543, 0.7235, 0.8766], [0.5457, 0.2765, 0.1234], [0.8766, 0.4543, 0.7235], [0.1234, 0.5457, 0.2765]]}, "structure_after_relaxing": {"cell_angstrom": [[7.9213, 0.0128, -0.0589], [-1.248, 7.837, -0.0069], [-1.3199, -1.5016, 7.6213]], "symbols": ["Ag", "Pd", "Ag", "Pd", "Pd", "Pd", "Pd", "Pd", "Ag", "Ag", "Ag", "Ag", "Ag", "Ag", "Pd", "Pd", "Pd", "Pd", "Pd", "Pd", "Sb", "Sn", "Sb", "Sn", "Sb", "Sn", "Sb"], "fractional_positions": [[0.4213, 0.42581, 0.42082], [0.66799, 0.66858, 0.66151], [0.46978, 0.65089, 0.19209], [0.52762, 0.35973, 0.79499], [0.18586, 0.45786, 0.64193], [0.78892, 0.53014, 0.35375], [0.6411, 0.19224, 0.46544], [0.35552, 0.79655, 0.51903], [0.22496, 0.34881, -0.02059], [0.77283, 0.6483, 1.02226], [-0.03739, 0.21323, 0.34844], [1.03292, 0.769, 0.64996], [0.34497, -0.02419, 0.22103], [0.6466, 1.02978, 0.77071], [0.97981, 0.12816, 0.68926], [0.02468, 0.86318, 0.30992], [0.67271, 0.96651, 0.12298], [0.3142, 0.02451, 0.86797], [0.13224, 0.67604, 0.98019], [0.86657, 0.31404, 0.02241], [-0.0074, -0.0089, -0.00558], [0.7327, 0.8789, 0.44313], [0.27644, 0.12384, 0.55785], [0.42818, 0.71588, 0.84915], [0.56018, 0.26862, 0.12314], [0.86467, 0.43318, 0.71578], [0.11205, 0.54936, 0.28243]]}, "additives_sites": "One ordered arrangement, the lowest that the learned potential PET-MAD found on relaxing candidates. It also gave the starting volume.", "run_times": ["search of arrangements with the learned potential PET-MAD (27 atoms): 280 s on 16 vCPUs (AMD EPYC).", "r²SCAN relaxation of the cell (27 atoms): 1,980 s on 16 vCPUs (Intel Xeon).", "r²SCAN relaxation of the cell (27 atoms): 749 s on 60 vCPUs (AMD EPYC).", "r²SCAN bands in the DFT code (27 atoms): 368 s on 60 vCPUs (AMD EPYC)."]}